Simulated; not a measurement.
{"film": "hydrogenated amorphous silicon, with 10% H", "guest": "Zn", "method": "Plane-wave PAW DFT in our DFT code, at Γ, in fixed periodic cells with one added atom of the guest. Many starts were proposed by a learned potential, and r²SCAN found every structure here, with a cutoff of 330 eV, coarse grids and a held total spin. Energies are single points at those structures, with a free spin and the program's search for lower electronic states, in r²SCAN, r²SCAN+rVV10 and PBEsol at 570 eV, and in HSE06 and DD-PBE0 at 510 eV. (The cutoffs are smooth, and the program's warnings quote their upper ends, 10% higher.) Another method may prefer another site, spin or path than r²SCAN's. DD-PBE0 is PBE0 with 1/ε∞ of exact exchange, here 0.09. A full shell with a wide gap was tested for a magnetic state only in r²SCAN. There is no spin–orbit coupling, and no thermal or zero-point term. A cell's highest filled and lowest empty Kohn–Sham levels are given where they lie at the guest, shifted for its images, which can put them outside the gap.", "cells": "The film is modelled by 6 periodic cells, with no surface, which were chosen from 20 for a low energy, a wide gap and few dangling bonds. First learned NEP potentials quenched them from the melt at a median rate of about 20 K/ps and a chosen density, with springs against gas molecules, and the learned PET-MAD-S 1.6 annealed those. r²SCAN, in an earlier build of our DFT code, then aged each by keeping whichever of over 100 local disturbances lowered it, and r²SCAN+rVV10 relaxed it to zero stress. This record uses 3 of them.", "check_against_measurements": "We found no measured energy of solution or charge level to check these against. Ten ions' bonds in silica, two silicate glasses and As₂Se₃ were a mean of 3.7% from those in X-ray absorption, and mostly too long, which missed our mark of 3%. The measured ions have compensating charges nearby, which these lack, and six are in a glass of another composition.", "known_errors": "Cells scatter by a median 0.14 eV, and in 10 trials another seed's first search moved the stablest energy by a mean of 0.15 eV (each about 6% of a typical one), and at worst by 0.65 eV. In cells four times as large, 9 energies at charge +1 moved by a mean of 0.02 eV (about 1%), 16 at +2 by 0.10 eV (2%), and 10 at higher charges by 0.25 eV (5%), and at worst by 0.53 eV. About a tenth of charged sites have a potential that is centred away from the guest, and can be further off. VASP's r²SCAN, at the same structures, differed from 21 energies of solution by a mean of 0.04 eV (1.5%). A search twice as hard found a site over 0.1 eV lower for 16 of 81 charges, and ended that much higher for 3. Real films have rarer and deeper sites, and other defects, than a few small cells do, and their density may differ.", "film_alone": {"atoms_in_a_cell": {"H": 12, "Si": 108}, "density_g_per_cm3": 2.16, "r²SCAN_permittivity_at_Γ_as_a_median_of_three_cells": {"static": 11.52, "optical": 11.04}, "gap_at_Γ_eV": {"r²SCAN": 1.27, "r²SCAN+rVV10": 1.26, "PBEsol": 1.04, "HSE06": 1.65, "DD-PBE0": 1.51}}, "definitions": "An energy of solution is that of moving one atom from its own crystal (hcp Zn, relaxed in each semilocal method on a dense mesh), or from the vacuum, to the lowest site found in a cell. Any electrons go to or from the middle of that method's gap. A real contact sets another Fermi level, and each eV higher adds the charge × 1 eV, so a negative energy needn't mean that the metal dissolves. A charge is the whole cell's, and needn't be the guest's oxidation state. Its images are corrected by Kumagai and Oba's scheme. Charges from 0 to +2 were tried. A learned potential relaxed over 100 starts in a cell, in its voids and its bonds, and at each charge r²SCAN relaxed the lowest few and some others. The guest replaces no atom, so a slow reaction with the film could end lower. A charge has values only if r²SCAN leaves no loose electron, hole or spin in the film in at least half of the cells, though the film's own bonds may take up or give a pair of electrons. A level under 0 or over the gap lies in a band. Two of the film's atoms count as bonded up to 0.33 Å over their covalent radii's sum, unless both are Si, Ge, B or P and they share two or more N, O or C neighbours. A bond is listed as broken or made only if their distance also changes by over 0.5 Å, and a metal's contacts with metals, Si or Ge aren't listed.", "stablest_charge_at_mid-gap": {"r²SCAN": "0", "r²SCAN+rVV10": "0", "PBEsol": "0", "HSE06": "0", "DD-PBE0": "0"}, "its_mean_energy_of_solution_eV": {"from_its_crystal": {"r²SCAN": -0.12, "r²SCAN+rVV10": -0.19, "PBEsol": -0.13}, "from_the_free_atom": {"r²SCAN": -1.6, "r²SCAN+rVV10": -1.88, "PBEsol": -1.71, "HSE06": -1.21, "DD-PBE0": -1.19}}, "mean_charge_levels_over_the_valence_edge_eV": {"r²SCAN": {"+2/0": 0.14}, "r²SCAN+rVV10": {"+2/0": 0.13}, "PBEsol": {"+2/0": 0.09}, "HSE06": {"+2/0": 0.32}, "DD-PBE0": {"+2/0": 0.28}}, "methods_agree_on": {"the_stablest_charge": true, "the_sign_from_its_crystal": true, "the_sign_from_the_free_atom": true}, "by_charge": {"0": {"mean_from_its_crystal_eV": {"r²SCAN": -0.12, "r²SCAN+rVV10": -0.19, "PBEsol": -0.13}, "mean_from_the_free_atom_eV": {"r²SCAN": -1.6, "r²SCAN+rVV10": -1.88, "PBEsol": -1.71, "HSE06": -1.21, "DD-PBE0": -1.19}, "r²SCAN_lowest_sites": {"cell 1": {"from_its_crystal_eV": -0.13, "film's_bonds_changed": {"broken": {"Si–Si": 2}, "made": {"Si–Si": 1}}, "neighbours_Å": "Si 2.39, Si 2.45, Si 2.57, Si 2.68", "cell's_moment_μB": 0, "atoms_within_3.6_Å_of_the_guest_xyz": "Si -1.32 -1.58 1.22; Si 0.63 1.62 1.73; Si 0.09 -1.27 -2.23; Si -2.66 0.19 0.24; Si -2.10 2.29 -0.82; Si 2.69 0.51 1.85; Si 1.88 -1.65 2.48"}, "cell 2": {"from_its_crystal_eV": 0.4, "film's_bonds_changed": {"broken": {"Si–Si": 2}, "made": {"Si–Si": 1}}, "neighbours_Å": "Si 2.38, Si 2.44, Si 2.60, Si 2.71, Si 2.88", "cell's_moment_μB": 0, "atoms_within_3.6_Å_of_the_guest_xyz": "Si 1.99 0.64 1.14; Si -0.81 1.91 -1.29; Si -0.72 -2.26 1.06; Si -2.31 -0.39 1.36; Si 0.41 -2.67 -0.98; Si -1.73 1.85 1.97; Si 0.64 2.42 2.03; Si 3.02 1.61 -0.71"}, "cell 3": {"from_its_crystal_eV": -0.63, "film's_bonds_changed": {"broken": {"Si–H": 1, "Si–Si": 4}, "made": {"Si–H": 1, "Si–Si": 3}}, "neighbours_Å": "H 2.01, Si 2.31, Si 2.35", "cell's_moment_μB": 0, "atoms_within_3.6_Å_of_the_guest_xyz": "H 1.28 -1.41 -0.67; Si 0.70 0.22 2.19; Si -1.25 0.95 -1.75; Si 2.58 -0.92 -1.32; H -0.16 1.39 -2.70; Si 1.20 2.53 1.59; Si -1.49 0.39 3.19"}}}, "+2": {"mean_from_its_crystal_eV": {"r²SCAN": 0.87, "r²SCAN+rVV10": 0.82, "PBEsol": 0.73}, "mean_from_the_free_atom_eV": {"r²SCAN": -0.6, "r²SCAN+rVV10": -0.87, "PBEsol": -0.85, "HSE06": -0.2, "DD-PBE0": -0.23}, "r²SCAN_lowest_sites": {"cell 1": {"from_its_crystal_eV": 0.91, "charge_correction_in_that_eV": 0.45, "film's_bonds_changed": "none", "neighbours_Å": "Si 2.34, Si 2.41, Si 2.62, Si 2.68, Si 2.75, Si 2.90", "cell's_moment_μB": 0, "atoms_within_3.6_Å_of_the_guest_xyz": "Si 1.06 -1.67 -1.25; Si -0.63 0.84 2.17; Si -0.06 2.01 -1.68; Si -1.13 2.41 0.39; Si -1.58 -1.54 -1.65; Si -1.20 -1.55 2.13; Si -2.88 -1.25 0.30; Si -1.23 0.34 -3.14"}, "cell 2": {"from_its_crystal_eV": 1.0, "charge_correction_in_that_eV": 0.39, "film's_bonds_changed": {"broken": {"Si–Si": 1}, "made": {"Si–Si": 1}}, "neighbours_Å": "Si 2.27, Si 2.40, Si 2.43, Si 2.65", "cell's_moment_μB": 0, "atoms_within_3.6_Å_of_the_guest_xyz": "Si 1.17 1.73 0.89; Si -1.81 -1.40 0.74; Si -0.59 -1.94 -1.34; Si 1.85 -1.33 -1.36; Si 2.64 -1.88 0.89; Si 2.92 0.38 1.78; H 0.31 -1.21 3.21; Si -0.59 -2.22 2.60; Si 2.09 2.56 -1.07; Si -3.28 0.48 1.05"}, "cell 3": {"charge_correction_in_that_eV": 0.38, "film's_bonds_changed": {"broken": {"Si–H": 1, "Si–Si": 4}, "made": {"Si–H": 1, "Si–Si": 3}}, "neighbours_Å": "H 2.06, Si 2.31, Si 2.35", "cell's_moment_μB": 0, "atoms_within_3.6_Å_of_the_guest_xyz": "H 1.34 -1.39 -0.70; Si 0.79 0.24 2.15; Si -1.18 0.96 -1.79; H -0.06 1.38 -2.70; Si 2.62 -0.82 -1.32; Si 1.27 2.55 1.51; Si -1.39 0.41 3.16"}}}}, "charges_with_no_value": {"+1": "In r²SCAN much of the spin lies in the film, away from the guest, in most or all of the cells."}, "doubts": ["Some of these results are doubtful; see the notes after them."], "notes_on_the_results": {"doubts": ["No lower charge than the stablest was tried.", "At charge 0 in cell 3, the film ends 0.27 eV lower in r²SCAN once the guest is taken out again, and that gain isn't counted.", "At charge +2 in cell 3, in r²SCAN, r²SCAN+rVV10, PBEsol, HSE06 and DD-PBE0, a hole lies in the film, or in a new bond between its anions.", "At charge +2 in cell 3, the program questions the state or energy in HSE06 and DD-PBE0 (gap_may_close).", "At charge +2 in cell 3, the film ends 0.27 eV lower in r²SCAN once the guest is taken out again, and that gain isn't counted."]}, "run_times": ["the guest's starting places, by geometry alone, 3 runs: 10 s each on 4 vCPUs (AMD EPYC).", "relaxations with a learned potential, and not DFT, 18 runs (121 atoms): 3 to 19 s each on one shared H100.", "relaxations at each charge, in r²SCAN at the searches' cutoff, in our DFT code, 3 runs (121 atoms): 2,372 to 3,226 s each on 8 vCPUs (Intel Xeon).", "single points in r²SCAN, then r²SCAN+rVV10, then PBEsol, with the search for lower states, in our DFT code, 9 runs (120 to 121 atoms): 88 to 485 s each on 8 vCPUs (AMD EPYC, Intel Xeon).", "single points in HSE06, then DD-PBE0, with the search for lower states, in our DFT code, 3 runs (120 atoms): 24 to 35 s each on one H200.", "single points in HSE06, then DD-PBE0, with the search for lower states, in our DFT code, 4 runs (121 atoms): 26 to 32 s each on one H100.", "relaxations of the film with the guest taken out, in r²SCAN at the searches' cutoff, in our DFT code, 3 runs (120 atoms): 1,019 to 1,585 s each on 4 vCPUs (AMD EPYC, Intel Xeon).", "single points in r²SCAN, with the search for lower states, in our DFT code, 3 runs (120 atoms): 131 to 157 s each on 8 vCPUs (AMD EPYC 9755, Intel Xeon, Intel Xeon 6975P-C).", "single points in HSE06, then DD-PBE0, with the search for lower states, in our DFT code, 2 runs (121 atoms): 542 to 1,182 s each on 16 vCPUs (Intel Xeon).", "relaxations at each charge, in r²SCAN at the searches' cutoff, in our DFT code (121 atoms): 98 s on 4 vCPUs (AMD EPYC).", "the free atom in r²SCAN, in our DFT code (1 atoms): 19 s on 8 vCPUs (AMD EPYC).", "the free atom in r²SCAN+rVV10, in our DFT code (1 atoms): 18 s on 8 vCPUs (AMD EPYC).", "the free atom in PBEsol, in our DFT code (1 atoms): 8 s on 8 vCPUs (AMD EPYC).", "the free atom in HSE06, in our DFT code (1 atoms): 29 s on 8 vCPUs (AMD EPYC).", "the free atom in DD-PBE0, in our DFT code (1 atoms): 24 s on 8 vCPUs (AMD EPYC).", "the guest's own crystal, relaxed in r²SCAN, in our DFT code (2 atoms): 11 s on 8 vCPUs (AMD EPYC).", "the guest's own crystal, relaxed in r²SCAN+rVV10, in our DFT code (2 atoms): 12 s on 8 vCPUs (AMD EPYC).", "the guest's own crystal, relaxed in PBEsol, in our DFT code (2 atoms): 8 s on 8 vCPUs (AMD EPYC)."]}